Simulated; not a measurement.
{"formula": "CaCu4As2", "space_group": "R-3m", "property": "band gap", "method": {"name": "HSE06, without phonons or spin–orbit coupling", "program": "dft", "known_error": "In our tests HSE06 closed several narrow gaps, of up to 0.3 eV, and an optical one of 0.75 eV. A zero can also be false where the real crystal has a lower symmetry."}, "notes": ["The remaining notes are on the crystal's structure and ground state.", "A real form can lie above another if it is made at high pressure or temperature. DFT can also misrank two forms, as r²SCAN puts rutile above anatase, and hcp Co above bcc."], "values": {"band_gap_eV": 0.0}, "structure": {"cell": {"a": 4.12, "c": 22.65}, "sites": [["Ca", "3a", 0, 0, 0], ["Cu", "6c", 0, 0, 0.1449], ["Cu", "6c", 0, 0, 0.4386], ["As", "6c", 0, 0, 0.2523]], "relaxed_in": "r²SCAN", "starting_structure": "a calculated one from the Materials Project"}, "ground_state": {"method": "r²SCAN", "program": "dft", "energy_above_hull_meV_per_atom": 15, "band_gap_eV": 0.0, "magnetic_order": "none"}, "notes_on_the_results": {"notes": ["The remaining notes are on the crystal's structure and ground state.", "The crystal lies 15 meV per atom above another structure of this formula, one built by analogy with a form of CaCu₄P₂, in space group P4_2/mnm."]}, "run_times": {"this_property": ["HSE06 single point with band energies (7 atoms, 196 k-points, bands at 3 k-points): 50 s on 16 vCPUs (AMD EPYC)."]}}